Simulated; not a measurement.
{"series": "A metal's adatom takes a ligand from the terrace and desorbs (the metal and its face: Ru on Ru(0001); the element that it takes: F; the atoms of that element that it already has: 2; its other ligands, which are O atoms: 0)", "what_changes": "the atoms of that element on the cell's terrace", "about": "These values are gathered from the members' own records, and the series may have further members that aren't given here. A pair of members is compared in the methods that have both. The methods disagree on it if two put it in opposite orders, each by more than any stated margin, and it's otherwise too close to tell if one is within that margin. Signs are counted likewise. A percentage is null where the mean size is within the margin. Agreement between methods doesn't show that they're right.", "quantities": [{"quantity": "the barrier to the ligand's uptake, from the lowest earlier minimum, in eV"}, {"quantity": "the reaction energy of the ligand's uptake, to the lowest adsorbed product found, in eV", "methods_and_checks": ["Plane-wave PAW DFT on slabs in the DFT code, with no zero-point terms. A learned potential proposed the structures, r²SCAN+rVV10 converged them, and any other method is a single point on those. This sort of step hasn't been checked against measurements. In a related check of 14 measured bonds of H, O, Cl and I atoms to metals, r²SCAN+rVV10 overbound by a mean 12% (28% in the four with a halogen), where RPBE erred by 5%. RPBE has no dispersion term, so can put a state that dispersion binds, as it does a large adsorbed molecule, far too high. The methods' agreement is therefore also counted without it."], "agreement": {"margin": 0.03, "all methods but RPBE": {"on_each_pair's_order": {"agree": 0, "disagree": 0, "too_close_to_tell": 1}}, "all methods": {"on_each_pair's_order": {"agree": 0, "disagree": 0, "too_close_to_tell": 1}}, "rev-vdW-DF2 against r²SCAN+rVV10": {"on_each_pair's_order": {"agree": 0, "disagree": 0, "too_close_to_tell": 1}, "mean_difference": -0.2, "mean_absolute_difference_as_percent_of_the_mean_size": null}, "RPBE against r²SCAN+rVV10": {"on_each_pair's_order": {"agree": 0, "disagree": 0, "too_close_to_tell": 1}, "mean_difference": -0.255, "mean_absolute_difference_as_percent_of_the_mean_size": null}}}, {"quantity": "the desorption energy of the lowest adsorbed product found, in eV", "methods_and_checks": ["Plane-wave PAW DFT on slabs in the DFT code, with no zero-point terms. A learned potential proposed the structures, r²SCAN+rVV10 converged them, and any other method is a single point on those. This sort of step hasn't been checked against measurements. In a related check of 14 measured bonds of H, O, Cl and I atoms to metals, r²SCAN+rVV10 overbound by a mean 12% (28% in the four with a halogen), where RPBE erred by 5%. RPBE has no dispersion term, so can put a state that dispersion binds, as it does a large adsorbed molecule, far too high. The methods' agreement is therefore also counted without it."], "agreement": {"margin": 0.03, "all methods but RPBE": {"on_each_pair's_order": {"agree": 0, "disagree": 0, "too_close_to_tell": 1}}, "all methods": {"on_each_pair's_order": {"agree": 0, "disagree": 0, "too_close_to_tell": 1}}, "rev-vdW-DF2 against r²SCAN+rVV10": {"on_each_pair's_order": {"agree": 0, "disagree": 0, "too_close_to_tell": 1}, "mean_difference": 0.01, "mean_absolute_difference_as_percent_of_the_mean_size": 0.2}, "RPBE against r²SCAN+rVV10": {"on_each_pair's_order": {"agree": 1, "disagree": 0}, "mean_difference": -1.4, "mean_absolute_difference_as_percent_of_the_mean_size": 31.2}}}, {"quantity": "the reaction energy, to the product in the gas, in eV", "methods_and_checks": ["Plane-wave PAW DFT on slabs in the DFT code, with no zero-point terms. A learned potential proposed the structures, r²SCAN+rVV10 converged them, and any other method is a single point on those. This sort of step hasn't been checked against measurements. In a related check of 14 measured bonds of H, O, Cl and I atoms to metals, r²SCAN+rVV10 overbound by a mean 12% (28% in the four with a halogen), where RPBE erred by 5%. RPBE has no dispersion term, so can put a state that dispersion binds, as it does a large adsorbed molecule, far too high. The methods' agreement is therefore also counted without it."], "agreement": {"margin": 0.03, "all methods but RPBE": {"on_each_pair's_order": {"agree": 1, "disagree": 0}}, "all methods": {"on_each_pair's_order": {"agree": 1, "disagree": 0}}, "rev-vdW-DF2 against r²SCAN+rVV10": {"on_each_pair's_order": {"agree": 1, "disagree": 0}, "mean_difference": -0.19, "mean_absolute_difference_as_percent_of_the_mean_size": 4.2}, "RPBE against r²SCAN+rVV10": {"on_each_pair's_order": {"agree": 1, "disagree": 0}, "mean_difference": -1.65, "mean_absolute_difference_as_percent_of_the_mean_size": 36.8}}}]}